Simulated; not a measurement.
{"formula": "Y2NbMnSi2", "space_group": "P-4m2", "property": "magnetic ground state among collinear orders", "method": {"name": "r²SCAN", "program": "dft", "known_error": "On metals of V to Ni other than oxides and halides in our tests, it told rightly whether a magnet has a net moment or is an antiferromagnet in 82 of 96, made strong magnets' net moments 14% too large on average, and gave moments to 13 of 22 that have no magnetic order. Its competing phases and elements may have used any of our builds. Put on one zero, their energies agreed within 0.13 meV per atom in nine of ten, but about one magnetic run in fifty ended in another state."}, "notes": ["The moments are spins alone, and a site's is that within a sphere whose radius is about 0.4 of its atom's shortest bond.", "The polarisation is averaged over about 0.1 eV.", "Moments that are too large can reverse the polarisation's sign, as they do in iron.", "In our tests r²SCAN made most magnetic metals' net moments too large, a few by over half. A weak moment can be several times too large, and even a large one may not be real."], "caution": "Some of these results are doubtful; see the notes after them.", "values": {"magnetic_order": "ferromagnetic", "kind_of_order_is_decided_in_this_method": true, "net_moment_μB_per_formula_unit": 3.36, "magnetisation_T": 0.33, "site_moments_μB": {"Y": 0.11, "Nb": -0.42, "Mn": 3.36, "Si": -0.06}, "spin_polarisation_at_fermi_level_percent": 19, "list_of_orders": [{"order": "parallel spins", "energy_meV_per_magnetic_atom": 0}, {"order": "spins opposed in none of the Mn–Mn pairs at 3.99 Å and half at 7.55 Å", "energy_meV_per_magnetic_atom": 50}, {"order": "spins opposed in none of the Mn–Mn pairs at 3.99 Å and all at 7.55 Å", "energy_meV_per_magnetic_atom": 89}, {"order": "spins opposed in half of the Mn–Mn pairs at 3.99 Å and all at 7.55 Å", "energy_meV_per_magnetic_atom": 178}, {"order": "spins opposed in all of the Mn–Mn pairs at 3.99 Å and all at 7.55 Å", "energy_meV_per_magnetic_atom": 193}]}, "structure": {"cell": {"a": 3.992, "c": 7.547}, "sites": [["Y", "2g", 0, 0.5, 0.3462], ["Nb", "1a", 0, 0, 0], ["Mn", "1b", 0.5, 0.5, 0], ["Si", "2g", 0, 0.5, 0.7699]], "relaxed_in": "r²SCAN", "starting_structure": "a calculated one from the Open Quantum Materials Database"}, "ground_state": {"method": "r²SCAN", "program": "dft", "energy_above_hull_meV_per_atom": 58}, "notes_on_the_results": {"notes": ["By their coarse meshes of k-points, the list's energies can be several meV off.", "The opposed moments on Nb are too small to count in the order's name, and over 0.5 μB they would make it ferrimagnetic.", "This is the lowest state found from eight collinear starts. The list's distances and energies, per Mn, are from rougher runs with fewer k-points, on the structure relaxed from parallel spins. With the two compared states relaxed and with the full k-points, the best other state of short period (spins opposed in none of the pairs at 3.99 Å and all at 7.55 Å) lies 83 meV per Mn higher. An order that turns over less often, as with two layers up and two down, or unevenly, as with one spin in four, lies closer to parallel spins, at +50 meV per Mn in the rougher runs, but isn't counted as the best other state. The list leaves out further states, from +197 up."]}}